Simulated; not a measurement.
{"material": "amorphous SiO₂/largely crystalline HfO₂ with an oxide layer of 50% Ce and 50% Mg", "family": "dipole layers between amorphous silica and largely crystalline hafnia", "design": {"dopant": "Ce", "codopant": "Mg", "share": 50}, "added_cations_1e14_per_cm2": {"Ce": 3.63, "Mg": 3.63}, "method": "Learned potentials made this structure. NEP89 quenched the two films, and PET-MAD relaxed them, and then, with every mass set to 25 u, melted the middle of the stack at 5000 K, held it at 3200 K for 4.5 ps, cooled it to 1400 K in 9 ps and then to 100 K, and relaxed it. r²SCAN at 500 eV (PAW, Γ point, dipole correction) then relaxed it for up to 12 steps, towards 0.12 eV/Å. Atoms tagged 0 stayed where the potentials put them, and those tagged 2 moved as one body. The undoped stacks' and crystalline oxides' values were calculated beforehand in the DFT code, with the same PAW files. A threshold shift is the vacuum step of a blank, which is the same stack with a layer of HfO₂, less this stack's.", "check_against_measurements": "This method missed its check: for six elements, differences between mean shifts were 0.32 V off, where 0.25 was allowed and predicting no change gives 0.44. That supports a large change's direction, and not its size. The other quantities are unchecked. No measured shift was compared for Ce.", "limits": "There is no silicon channel, gate metal or fixed charge, and the layer was put at the interface by hand. The potentials have no explicit long-range electrostatics. PET-MAD's energies favour large dipoles more than r²SCAN's do, so it probably exaggerates differences between layers. The slab's free faces can set its gap. The melt's height is fixed by an assumed volume for each oxide, which the added thickness mostly repeats.", "note": "This is one small glass. Its step scatters from glass to glass by 0.6 to 1.2 V, depending on the layer, so only the mean of many is a prediction. A state's shares are as the DFT code divides it among the atoms, and another division would give other shares.", "zero_of_the_shifts": "The blank only adds HfO₂ to HfO₂, which should shift nothing, yet its vacuum step lies 0.26 ± 0.05 V from that of the stack with no layer, for an unknown cause. So the zero of these shifts is unsure by about that much, and those from the blank were mostly more negative than the measured ones.", "threshold_shift_of_all_cells_V": {"mean": -0.422, "standard_error": 0.064, "cells": 125, "mean_from_the_stack_with_no_layer": -0.147}, "r2SCAN": {"vacuum_step_hafnia_less_silica_eV": -1.569, "slab_gap_eV": 0.555, "highest_filled_state_shares": {"Si": 0.05, "O": 0.94, "Hf": 0.0, "Mg": 0.01, "Ce": 0.0}, "lowest_empty_state_shares": {"Si": 0.0, "O": 0.03, "Hf": 0.0, "Mg": 0.0, "Ce": 0.97}, "threshold_shift_V": 0.029, "largest_force_left_eV_per_angstrom": 0.226, "dopants": {"Ce": {"effective_coordination_number": 4.78, "oxygen_bond_angstrom": 2.221, "share_of_its_oxygens_on_Si": 0.68, "share_of_its_oxygens_on_Hf": 0.32}, "Mg": {"effective_coordination_number": 3.86, "oxygen_bond_angstrom": 1.982, "share_of_its_oxygens_on_Si": 0.76, "share_of_its_oxygens_on_Hf": 0.29}}, "Si_O_Si_bridges": 38, "oxygens_on_one_Si": 20, "O_O_bonds": 0}, "structure_from_the_learned_potentials": {"cell_angstrom": [10.5, 10.5, 29.0], "elements": "Si O Si O O O O Si Si Si O Si Si O O O O O Si O O O Si Si O O Si O O Si Si O Si O O O O O Si O O Si O O O O O Si Si O O O O Si Si O O O O O O Si Si O O O O Si O Si O O O Hf Hf O Hf Hf O Hf Hf O O O O O O O O O Hf Hf Hf O O O O O O O Hf Hf Hf Hf O O O O Hf O O O Hf O O Hf O O O O O Hf O O O O O Hf O O O O Hf O Hf Hf Hf Hf O O O O O Hf O Mg O Mg O Ce Mg O O Ce Ce Ce O O O O O O Mg O", "tags": "11111001000011011001110101010110000100111000010100101100000111001011101122211121121121111122211112121112121211111212221211212212111211111211122111111111111111111111", "positions_angstrom": [[7.247, 7.121, 9.988], [0.9, 0.137, 12.663], [3.427, 5.073, 12.27], [3.344, 0.945, 12.628], [7.326, 0.564, 10.05], [4.228, 0.771, 6.165], [3.615, 0.023, 8.52], [10.142, 6.439, 10.275], [8.544, 1.323, 6.281], [1.654, 8.799, 6.786], [7.317, 7.693, 6.263], [6.32, 3.353, 6.318], [6.262, 5.885, 12.849], [7.762, 3.628, 9.652], [10.498, 6.438, 8.707], [7.537, 5.0, 13.357], [9.79, 4.971, 10.826], [3.289, 8.769, 6.616], [4.272, 9.977, 7.135], [6.439, 8.452, 10.157], [9.757, 3.886, 13.947], [8.983, 8.456, 14.767], [1.027, 1.058, 5.997], [6.203, 3.376, 9.261], [3.034, 5.487, 8.182], [5.332, 1.666, 14.576], [7.544, 6.204, 6.905], [8.816, 7.369, 10.407], [8.376, 9.32, 8.146], [4.762, 0.569, 13.483], [6.64, 1.446, 11.234], [3.107, 3.1, 7.292], [0.102, 6.146, 7.127], [7.594, 2.522, 5.733], [7.888, 10.376, 5.866], [1.047, 7.896, 13.543], [9.104, 5.886, 6.598], [1.35, 9.315, 8.327], [2.221, 0.076, 11.783], [9.88, 0.491, 9.87], [0.908, 7.117, 11.036], [2.081, 4.222, 7.827], [1.308, 1.248, 7.602], [0.946, 4.78, 6.819], [2.177, 1.953, 5.219], [0.172, 2.57, 11.629], [8.712, 1.345, 7.926], [8.308, 8.825, 16.194], [7.343, 9.203, 6.866], [6.665, 4.953, 6.325], [6.764, 6.059, 11.246], [1.139, 9.95, 5.738], [2.741, 9.008, 11.612], [3.955, 5.555, 9.514], [8.544, 0.18, 9.05], [5.803, 9.532, 7.257], [6.145, 2.661, 7.796], [0.892, 7.412, 6.477], [7.179, 6.339, 8.484], [2.418, 4.458, 18.238], [1.288, 3.6, 9.073], [1.878, 7.643, 12.208], [2.012, 0.276, 8.714], [4.918, 3.121, 5.481], [3.226, 4.703, 10.732], [10.025, 1.533, 5.637], [2.005, 0.699, 10.278], [10.258, 0.511, 16.155], [5.289, 4.686, 9.196], [3.613, 2.255, 5.992], [4.128, 7.046, 9.927], [5.812, 0.439, 12.203], [2.099, 9.637, 21.932], [9.105, 7.966, 23.063], [0.366, 5.529, 21.454], [9.384, 5.121, 18.287], [9.126, 2.654, 20.868], [0.841, 5.556, 17.719], [9.115, 4.54, 21.96], [4.253, 5.504, 17.575], [5.657, 7.789, 19.312], [7.356, 6.721, 23.191], [7.515, 0.938, 20.605], [8.818, 2.118, 18.814], [5.603, 1.574, 22.637], [0.415, 6.496, 19.595], [8.617, 7.509, 17.1], [7.296, 2.346, 16.474], [4.276, 6.09, 19.504], [0.294, 1.632, 17.133], [3.846, 0.238, 22.47], [7.347, 0.238, 22.481], [5.603, 7.974, 23.056], [4.006, 8.967, 19.533], [3.91, 3.578, 20.487], [2.234, 1.844, 18.969], [1.918, 9.697, 18.155], [3.858, 9.16, 23.773], [3.497, 6.676, 15.787], [9.106, 1.57, 22.653], [2.016, 2.682, 17.033], [5.16, 8.187, 15.413], [3.639, 0.35, 18.643], [3.866, 5.533, 21.453], [7.34, 3.623, 20.23], [2.105, 1.574, 22.635], [5.874, 4.203, 17.706], [2.094, 7.067, 21.256], [7.882, 3.758, 17.915], [3.881, 1.02, 20.65], [1.031, 4.34, 16.083], [3.861, 3.883, 16.192], [2.165, 2.669, 20.82], [5.616, 4.546, 21.95], [2.258, 7.144, 18.056], [0.345, 0.236, 22.48], [5.596, 7.066, 21.25], [3.855, 6.719, 23.194], [3.584, 1.326, 16.878], [0.351, 9.156, 23.781], [4.605, 9.568, 14.037], [8.914, 0.034, 19.27], [7.345, 9.159, 23.781], [5.984, 7.097, 13.846], [2.115, 4.544, 21.951], [0.356, 6.715, 23.2], [0.587, 6.883, 16.187], [7.371, 5.53, 21.452], [0.379, 3.595, 20.436], [7.638, 2.378, 12.153], [3.893, 9.235, 16.59], [5.604, 9.639, 21.921], [5.233, 2.413, 16.613], [10.226, 8.916, 19.38], [2.119, 8.449, 16.449], [8.929, 7.23, 19.091], [5.589, 2.519, 20.679], [2.102, 7.969, 23.061], [6.763, 9.175, 16.054], [7.24, 6.242, 19.542], [10.438, 0.892, 20.562], [9.108, 7.063, 21.255], [9.099, 9.633, 21.935], [1.712, 8.289, 19.582], [4.97, 4.894, 12.766], [2.677, 5.025, 15.036], [8.288, 4.639, 16.003], [10.447, 9.457, 13.874], [7.54, 8.908, 19.255], [1.014, 2.429, 13.478], [8.051, 4.383, 11.477], [0.793, 9.832, 15.685], [5.498, 7.122, 17.416], [9.462, 5.994, 14.952], [8.01, 2.836, 14.41], [10.04, 2.747, 9.732], [2.009, 2.007, 15.085], [9.626, 1.067, 14.749], [5.596, 2.41, 10.433], [3.106, 6.651, 12.554], [9.039, 10.167, 17.009], [2.47, 4.265, 13.277], [4.657, 8.625, 10.709], [5.378, 1.69, 18.675]]}, "structure_after_r2SCAN": {"cell_angstrom": [10.5, 10.5, 29.0], "elements": "Si O Si O O O O Si Si Si O Si Si O O O O O Si O O O Si Si O O Si O O Si Si O Si O O O O O Si O O Si O O O O O Si Si O O O O Si Si O O O O O O Si Si O O O O Si O Si O O O Hf Hf O Hf Hf O Hf Hf O O O O O O O O O Hf Hf Hf O O O O O O O Hf Hf Hf Hf O O O O Hf O O O Hf O O Hf O O O O O Hf O O O O O Hf O O O O Hf O Hf Hf Hf Hf O O O O O Hf O Mg O Mg O Ce Mg O O Ce Ce Ce O O O O O O Mg O", "tags": "11111001000011011001110101010110000100111000010100101100000111001011101122211121121121111122211112121112121211111212221211212212111211111211122111111111111111111111", "positions_angstrom": [[7.183, 7.089, 9.989], [0.615, 0.025, 12.496], [3.252, 4.895, 12.151], [3.118, 0.757, 12.66], [7.267, 0.481, 9.985], [4.228, 0.771, 6.165], [3.615, 0.023, 8.52], [10.084, 6.436, 10.272], [8.544, 1.323, 6.281], [1.654, 8.799, 6.786], [7.317, 7.693, 6.263], [6.32, 3.353, 6.318], [6.116, 5.642, 12.706], [7.67, 3.481, 9.773], [10.498, 6.438, 8.707], [7.358, 4.689, 13.176], [9.786, 4.939, 10.746], [3.289, 8.769, 6.616], [4.272, 9.977, 7.135], [6.408, 8.441, 10.101], [9.289, 3.592, 14.257], [8.628, 8.24, 14.566], [1.027, 1.058, 5.997], [6.128, 3.313, 9.285], [3.034, 5.487, 8.182], [5.202, 1.283, 14.392], [7.544, 6.204, 6.905], [8.748, 7.33, 10.424], [8.376, 9.32, 8.146], [4.538, 0.228, 13.318], [6.341, 1.191, 11.09], [3.107, 3.1, 7.292], [0.102, 6.146, 7.127], [7.594, 2.522, 5.733], [7.888, 10.376, 5.866], [1.251, 7.995, 13.725], [9.104, 5.886, 6.598], [1.35, 9.315, 8.327], [2.02, -0.036, 11.746], [9.876, 0.489, 9.855], [0.706, 7.134, 11.24], [2.081, 4.222, 7.827], [1.308, 1.248, 7.602], [0.946, 4.78, 6.819], [2.177, 1.953, 5.219], [-0.728, 2.588, 11.71], [8.712, 1.345, 7.926], [7.907, 8.581, 15.969], [7.343, 9.203, 6.866], [6.665, 4.953, 6.325], [6.64, 6.051, 11.211], [1.139, 9.95, 5.738], [2.606, 8.922, 11.556], [3.95, 5.56, 9.509], [8.544, 0.18, 9.05], [5.803, 9.532, 7.257], [6.145, 2.661, 7.796], [0.892, 7.412, 6.477], [7.179, 6.339, 8.484], [2.081, 4.032, 17.993], [1.27, 3.57, 9.058], [1.852, 7.594, 12.277], [2.012, 0.276, 8.714], [4.918, 3.121, 5.481], [3.118, 4.646, 10.598], [10.025, 1.533, 5.637], [1.941, 0.704, 10.277], [9.84, 0.245, 15.989], [5.279, 4.664, 9.232], [3.613, 2.255, 5.992], [4.105, 7.026, 10.016], [5.419, 0.073, 11.876], [1.706, 9.144, 21.662], [8.712, 7.473, 22.793], [-0.027, 5.036, 21.184], [9.006, 4.738, 17.665], [8.75, 2.174, 20.632], [0.518, 5.126, 17.368], [8.722, 4.047, 21.69], [3.889, 5.067, 17.338], [5.265, 7.351, 19.092], [6.963, 6.228, 22.92], [7.112, 0.452, 20.349], [8.446, 1.688, 18.623], [5.21, 1.081, 22.367], [0.002, 5.952, 19.287], [8.144, 7.209, 16.839], [6.961, 1.89, 16.429], [3.86, 5.667, 19.249], [-0.124, 1.423, 16.891], [3.453, -0.255, 22.2], [6.954, -0.255, 22.211], [5.21, 7.481, 22.786], [3.604, 8.476, 19.254], [3.514, 3.086, 20.233], [1.872, 1.406, 18.677], [1.482, 9.278, 17.95], [3.465, 8.667, 23.503], [3.207, 6.242, 15.53], [8.713, 1.077, 22.383], [1.707, 2.264, 16.759], [4.818, 7.804, 15.273], [3.188, -0.149, 18.34], [3.473, 5.04, 21.183], [6.953, 3.143, 20.003], [1.712, 1.081, 22.365], [5.412, 3.699, 17.687], [1.701, 6.574, 20.986], [7.433, 3.367, 17.799], [3.459, 0.515, 20.38], [0.882, 3.928, 15.768], [3.594, 3.442, 15.947], [1.772, 2.173, 20.543], [5.223, 4.053, 21.68], [1.845, 6.719, 17.68], [-0.048, -0.257, 22.21], [5.203, 6.573, 20.98], [3.462, 6.226, 22.923], [3.252, 0.877, 16.596], [-0.042, 8.663, 23.511], [4.438, 9.209, 13.824], [8.53, -0.427, 19.059], [6.952, 8.666, 23.511], [5.934, 6.722, 13.892], [1.722, 4.051, 21.681], [-0.037, 6.222, 22.929], [0.1, 6.456, 15.869], [6.978, 5.037, 21.182], [-0.016, 3.122, 20.168], [7.166, 2.002, 12.227], [3.416, 8.801, 16.327], [5.212, 9.146, 21.651], [4.905, 1.967, 16.499], [9.828, 8.423, 19.118], [1.65, 8.015, 15.989], [8.553, 6.784, 18.817], [5.18, 2.011, 20.418], [1.709, 7.476, 22.791], [6.353, 8.922, 15.921], [6.907, 5.69, 19.238], [10.064, 0.416, 20.302], [8.715, 6.57, 20.985], [8.706, 9.14, 21.665], [1.353, 7.789, 19.257], [4.796, 4.683, 12.642], [2.458, 4.616, 14.791], [7.25, 4.313, 15.825], [10.158, 9.276, 13.707], [7.155, 8.415, 19.062], [0.537, 2.328, 13.404], [8.25, 4.032, 11.571], [0.368, 9.566, 15.573], [5.149, 6.71, 17.194], [8.628, 5.648, 15.07], [7.511, 2.414, 14.331], [9.987, 2.733, 9.641], [1.594, 1.559, 14.833], [9.185, 0.732, 14.565], [5.401, 2.246, 10.296], [2.958, 6.459, 12.551], [8.642, 9.862, 16.846], [2.228, 3.99, 13.004], [4.669, 8.665, 10.76], [4.997, 1.168, 18.463]]}, "run_times": ["melt and quench of 2 cells with the learned potential PET-MAD, 64 runs (164 atoms): 2,116 to 5,305 s each on 4 vCPUs (AMD EPYC, Intel Xeon).", "r²SCAN relaxation, 128 runs (164 atoms): 418 to 20,547 s each on 16 vCPUs (AMD EPYC, Intel Xeon).", "HSE06 single point, 4 runs (164 atoms): 503 to 865 s each on 16 vCPUs (AMD EPYC, Intel Xeon)."]}